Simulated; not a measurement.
{"material": "amorphous Hf₀.₈Ti₀.₂O₁.₂₂N₀.₅₂ on 4H-SiC", "family": "amorphous insulators on GaN and silicon carbide", "design": {"channel": "4H-SiC", "host": "Hf", "guest": "Ti", "share": 0.2, "nitrogen": 0.3}, "what": "one cell of amorphous Hf₀.₈Ti₀.₂O₁.₂₂N₀.₅₂", "formula": "Hf30Ti8N20O46", "method": "Quenched from the melt with the learned potential PET-MAD, which also gave the vibrations, and relaxed with its cell in r²SCAN (our DFT code). The gap with vibrations is from one snapshot, so its difference from the gap at rest is noisy. A gap is at Γ. It passes over one filled level for every 20 anions, and up to as many empty ones that are spread over fewer than ten atoms. The optical permittivity is from r²SCAN in VASP.", "check_against_measurements": {"summary": "Barriers for holes were compared with 18 photoemission values from three groups, mostly of simple oxides on GaN. A change of insulator within one group's values was 0.63 eV off, against 1.03 eV for predicting no change, but among the metal oxides alone it was hardly better than predicting no change. Barriers for electrons failed the same check (1.6 eV off, no better than no change), and oxynitrides, the interface's own dipole and the other properties are unchecked.", "properties": {"barrier for holes": {"bar": "missed, with an error in a change of 0.63 eV, where 0.5 was allowed and predicting no change gives 1.03", "least_change_taken_as_resolved": "0.65 eV"}}, "failed": {"barrier for electrons": "an error in a change of 1.63 eV, against a bar of 0.50 and 1.60 for predicting no change"}}, "known_limit": "Against 12 measured cases on GaN and SiC, ten of this method's conduction edges were within about 0.8 eV, as often high as low. MgO's was about 3 eV too low, and that of an oxide of Al and Ti 1.5 eV too high. So a change in the barrier for electrons between insulators was no better than predicting none.", "caveats": ["By our own rule, a cell is partly crystallised if its cations' strongest Bragg peak is over half a perfect crystal's. Glassy ones have 0.15 to 0.4 of it, and some lie between.", "The hybrid's gaps of these glasses can miss those of real films by about 2 eV either way. Silica's is 9.9 eV against a measured 8.9 (Afanas'ev and Stesmans, 2000), and MgO's barriers on GaN are 2.3 eV for holes and 0.1 for electrons, against a measured 1.2 and 2.8 (Supardan and colleagues, 2019)."], "quench_ps": 14.1, "partly_crystallised": false, "density_g_cm3": 8.891, "optical_permittivity_zz": 5.68, "gap_ev": {"r2scan": 2.855, "hse06": 3.6, "dielectric_dependent_pbe0": 3.985, "dielectric_dependent_pbe0_with_vibrations": 3.834}, "cations": {"Hf": {"anions_around": 6.533, "median_bond_angstrom": 2.145}, "Ti": {"anions_around": 6.0, "median_bond_angstrom": 1.98}}, "largest_force_left_ev_angstrom": 0.052, "structure_from_learned_potential": {"lattice_angstrom": [[10.792, 0.0, 0.0], [0.0, 10.792, 0.0], [0.0, 0.0, 10.792]], "sites_fractional": [["O", 0.3317, 0.5979, 0.7835], ["Hf", 0.157, 0.3161, 0.3922], ["Hf", 0.7299, 0.854, 0.4148], ["Hf", 0.7185, 0.4196, 0.303], ["O", 0.7057, 0.029, 0.7864], ["O", 0.9228, 0.8711, 0.8017], ["O", 0.4792, 0.1235, 0.314], ["Hf", 0.5455, 0.9424, 0.6879], ["Hf", 0.4267, 0.4542, 0.3872], ["Ti", 0.3577, 0.7946, 0.1792], ["O", 0.4437, 0.04, 0.5466], ["N", 0.7152, 0.5447, 0.1392], ["Hf", 0.9338, 0.3078, 0.6639], ["Hf", 0.3681, 0.2058, 0.6249], ["O", 0.5975, 0.4994, 0.6964], ["O", 0.1299, 0.6696, 0.9202], ["O", 0.8226, 0.6147, 0.8426], ["O", 0.863, 0.5491, 0.3456], ["Hf", 0.1026, 0.0917, 0.5943], ["O", 0.0488, 0.2613, 0.2519], ["Hf", 0.4178, 0.2732, 0.1293], ["Hf", 0.1712, 0.5627, 0.0914], ["O", 0.3478, 0.3469, 0.7661], ["O", 0.3204, 0.374, 0.5313], ["N", 0.681, 0.9771, 0.5534], ["Ti", 0.2294, 0.6457, 0.3514], ["O", 0.3145, 0.1538, 0.0034], ["Ti", 0.7412, 0.4982, 0.9598], ["O", 0.8573, 0.7564, 0.5693], ["Hf", 0.6164, 0.7933, 0.9513], ["N", 0.0833, 0.1466, 0.9716], ["O", 0.6293, 0.3583, 0.917], ["Hf", 0.4799, 0.4656, 0.8489], ["N", 0.0024, 0.233, 0.4986], ["O", 0.6705, 0.9662, 0.0288], ["N", 0.7436, 0.2652, 0.4415], ["N", 0.2432, 0.1617, 0.4822], ["Hf", 0.1421, 0.0088, 0.0996], ["O", 0.9647, 0.0419, 0.2236], ["O", 0.1764, 0.4999, 0.2691], ["N", 0.385, 0.4224, 0.019], ["Ti", 0.2827, 0.7321, 0.8844], ["Hf", 0.8392, 0.961, 0.6632], ["O", 0.5395, 0.3963, 0.221], ["O", 0.7564, 0.2856, 0.7155], ["N", 0.9522, 0.1092, 0.7211], ["Hf", 0.967, 0.6015, 0.5158], ["O", 0.0748, 0.7127, 0.4098], ["O", 0.6374, 0.7101, 0.5038], ["Hf", 0.3289, 0.0132, 0.8712], ["O", 0.8716, 0.3972, 0.9734], ["N", 0.6009, 0.4696, 0.4475], ["Hf", 0.2203, 0.4866, 0.6535], ["N", 0.5231, 0.7889, 0.1172], ["O", 0.1166, 0.3907, 0.0281], ["N", 0.317, 0.8167, 0.3843], ["O", 0.5415, 0.2515, 0.5748], ["N", 0.3232, 0.6076, 0.5016], ["N", 0.7206, 0.03, 0.291], ["Hf", 0.8916, 0.1715, 0.3507], ["N", 0.143, 0.9244, 0.5285], ["N", 0.9984, 0.9119, 0.0223], ["O", 0.094, 0.4632, 0.5014], ["O", 0.243, 0.8592, 0.7698], ["O", 0.84, 0.4899, 0.604], ["Hf", 0.5588, 0.9901, 0.1843], ["Hf", 0.0341, 0.8939, 0.3674], ["Hf", 0.9511, 0.7399, 0.928], ["Ti", 0.9573, 0.0493, 0.896], ["N", 0.8404, 0.134, 0.9921], ["O", 0.3236, 0.3144, 0.2865], ["Hf", 0.2408, 0.7796, 0.5926], ["Ti", 0.668, 0.3657, 0.5784], ["O", 0.3682, 0.9707, 0.1935], ["Hf", 0.6713, 0.1632, 0.9128], ["O", 0.4731, 0.1002, 0.783], ["Hf", 0.834, 0.943, 0.1328], ["O", 0.9114, 0.9933, 0.4712], ["N", 0.4151, 0.6215, 0.2812], ["O", 0.8223, 0.2883, 0.2104], ["Hf", 0.6139, 0.1196, 0.4441], ["O", 0.4325, 0.8055, 0.6077], ["O", 0.5555, 0.1576, 0.0692], ["Hf", 0.5087, 0.5691, 0.1165], ["N", 0.0972, 0.3664, 0.7499], ["O", 0.1084, 0.6477, 0.6487], ["O", 0.3372, 0.6598, 0.0386], ["O", 0.2597, 0.8921, 0.0056], ["O", 0.9838, 0.6157, 0.0939], ["O", 0.663, 0.7967, 0.7531], ["Hf", 0.3282, 0.011, 0.3865], ["O", 0.4628, 0.8739, 0.865], ["O", 0.5503, 0.867, 0.3515], ["O", 0.1658, 0.9987, 0.2866], ["Hf", 0.716, 0.6418, 0.6681], ["Hf", 0.2009, 0.2929, 0.8931], ["Hf", 0.9588, 0.274, 0.0766], ["N", 0.5778, 0.6041, 0.9356], ["N", 0.8645, 0.8065, 0.2777], ["O", 0.1866, 0.7316, 0.1944], ["Ti", 0.8526, 0.6472, 0.1963], ["O", 0.7966, 0.7661, 0.0395], ["O", 0.2314, 0.1222, 0.744], ["Ti", 0.4649, 0.7292, 0.4444]]}, "structure_after_r2scan": {"lattice_angstrom": [[11.017, -0.103, -0.216], [-0.103, 10.685, 0.125], [-0.216, 0.125, 10.722]], "sites_fractional": [["O", 0.327, 0.596, 0.7855], ["Hf", 0.1596, 0.3215, 0.3917], ["Hf", 0.7187, 0.8508, 0.4115], ["Hf", 0.7204, 0.4191, 0.304], ["O", 0.7067, 0.0302, 0.7831], ["O", 0.9251, 0.8737, 0.8031], ["O", 0.4745, 0.1216, 0.3009], ["Hf", 0.5486, 0.9442, 0.684], ["Hf", 0.4337, 0.4492, 0.3904], ["Ti", 0.3689, 0.7781, 0.194], ["O", 0.4439, 0.0395, 0.5388], ["N", 0.7137, 0.5474, 0.141], ["Hf", 0.9339, 0.306, 0.6693], ["Hf", 0.3682, 0.2054, 0.6202], ["O", 0.6037, 0.4959, 0.6971], ["O", 0.1205, 0.6721, 0.9181], ["O", 0.8178, 0.6179, 0.8501], ["O", 0.8636, 0.5487, 0.3486], ["Hf", 0.1017, 0.0913, 0.5952], ["O", 0.049, 0.2635, 0.2545], ["Hf", 0.4232, 0.2659, 0.1344], ["Hf", 0.1593, 0.5685, 0.0939], ["O", 0.3445, 0.3458, 0.7617], ["O", 0.3172, 0.3747, 0.5287], ["N", 0.6791, 0.9755, 0.5477], ["Ti", 0.2221, 0.6426, 0.3588], ["O", 0.3113, 0.1419, 0.0057], ["Ti", 0.7387, 0.4969, 0.9628], ["O", 0.8558, 0.7554, 0.5669], ["Hf", 0.6186, 0.7921, 0.9479], ["N", 0.0844, 0.1523, 0.9778], ["O", 0.6317, 0.3573, 0.9169], ["Hf", 0.4812, 0.4615, 0.8441], ["N", 0.0075, 0.2449, 0.5035], ["O", 0.6676, 0.9681, 0.0274], ["N", 0.7438, 0.2625, 0.4471], ["N", 0.2396, 0.159, 0.4794], ["Hf", 0.1669, 0.0023, 0.0916], ["O", 0.948, 0.0449, 0.2445], ["O", 0.1761, 0.4984, 0.2684], ["N", 0.3936, 0.4109, 0.0124], ["Ti", 0.2735, 0.7265, 0.8852], ["Hf", 0.8372, 0.9653, 0.6641], ["O", 0.5415, 0.3931, 0.2248], ["O", 0.7562, 0.2811, 0.7231], ["N", 0.9548, 0.111, 0.7238], ["Hf", 0.969, 0.6054, 0.5167], ["O", 0.0715, 0.7167, 0.3995], ["O", 0.6312, 0.71, 0.5094], ["Hf", 0.34, 0.0121, 0.8643], ["O", 0.8712, 0.4019, 0.9809], ["N", 0.6113, 0.4728, 0.4471], ["Hf", 0.2211, 0.4845, 0.6528], ["N", 0.5181, 0.7851, 0.107], ["O", 0.1193, 0.3939, 0.0273], ["N", 0.315, 0.816, 0.3933], ["O", 0.5331, 0.2582, 0.5561], ["N", 0.3285, 0.6042, 0.5026], ["N", 0.707, 0.026, 0.2893], ["Hf", 0.8919, 0.1792, 0.3602], ["N", 0.141, 0.9251, 0.5268], ["N", 0.0021, 0.9154, 0.0334], ["O", 0.1011, 0.4762, 0.4924], ["O", 0.2564, 0.8594, 0.7632], ["O", 0.8483, 0.4911, 0.6098], ["Hf", 0.5527, 0.9858, 0.1751], ["Hf", 0.0243, 0.9021, 0.3689], ["Hf", 0.9485, 0.7464, 0.9366], ["Ti", 0.9616, 0.0523, 0.9034], ["N", 0.8436, 0.1312, 0.9958], ["O", 0.3253, 0.3155, 0.2853], ["Hf", 0.2445, 0.783, 0.5908], ["Ti", 0.6665, 0.3632, 0.58], ["O", 0.3593, 0.9611, 0.1907], ["Hf", 0.6758, 0.163, 0.9087], ["O", 0.4774, 0.1081, 0.7737], ["Hf", 0.8308, 0.9508, 0.1331], ["O", 0.9159, 0.0032, 0.4832], ["N", 0.4163, 0.6163, 0.2832], ["O", 0.8252, 0.2933, 0.2142], ["Hf", 0.612, 0.1189, 0.4353], ["O", 0.4364, 0.8022, 0.6125], ["O", 0.5528, 0.1565, 0.0604], ["Hf", 0.5051, 0.5647, 0.1121], ["N", 0.0987, 0.3677, 0.751], ["O", 0.1148, 0.6509, 0.6451], ["O", 0.3298, 0.6497, 0.0389], ["O", 0.26, 0.8872, 0.9876], ["O", 0.9814, 0.6227, 0.1028], ["O", 0.6654, 0.7952, 0.7511], ["Hf", 0.3221, 0.0119, 0.3806], ["O", 0.4749, 0.8827, 0.8602], ["O", 0.5413, 0.8529, 0.3397], ["O", 0.159, 0.9954, 0.2784], ["Hf", 0.7225, 0.641, 0.6689], ["Hf", 0.2035, 0.2951, 0.8995], ["Hf", 0.9613, 0.2746, 0.0807], ["N", 0.5747, 0.6014, 0.9351], ["N", 0.8543, 0.8088, 0.2827], ["O", 0.1971, 0.7326, 0.1948], ["Ti", 0.8496, 0.6511, 0.2002], ["O", 0.7969, 0.7734, 0.0407], ["O", 0.2343, 0.1188, 0.7414], ["Ti", 0.4615, 0.7271, 0.4549]]}, "run_times": ["r²SCAN and HSE06 on the channel's crystal in our DFT code (8 atoms): 8 s on 16 vCPUs (Intel Xeon).", "melt, quench and vibrations of the glass with PET-MAD, 6 runs (104 atoms): 1,511 to 1,883 s each on 4 vCPUs (AMD EPYC).", "r²SCAN relaxation of the glass in our DFT code, 6 runs (104 atoms): 272 to 624 s each on 16 vCPUs (AMD EPYC, Intel Xeon).", "levels of the glass in our DFT code, once with HSE06 and twice with dielectric-dependent PBE0, 6 runs (104 atoms): 432 to 703 s each on 16 vCPUs (AMD EPYC, Intel Xeon).", "melt and quench of the insulator on the channel with PET-MAD, 10 runs (277 atoms): 632 to 1,526 s each on 16 vCPUs (AMD EPYC, Intel Xeon).", "r²SCAN relaxation of the stack in our DFT code, 10 runs (373 atoms): 254 to 580 s each on 16 vCPUs (AMD EPYC, Intel Xeon)."]}